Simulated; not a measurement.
{"formula": "SrTiO3", "space_group": "I4/mcm", "property": "phonon spectrum", "method": {"name": "harmonic phonons by finite displacements in r²SCAN", "program": "Our DFT code for the forces and phonopy 4.13 for the interpolation, with our own scripts for the force constants and sums", "known_error": "In our tests of r²SCAN, 11 of 136 crystals with a measured structure had an imaginary mode, and in 7 crystals whose lowest mode was at 20i to 73i cm⁻¹, VASP's lay within 9 cm⁻¹ of it."}, "notes": ["The force constants are from frozen waves at 4 distinct wavevectors, on a superlattice that is at least 11 Å across.", "The LO–TO splitting is from Born charges and ε∞ found by perturbation theory in our DFT code with r²SCAN.", "The zone's boundary is listed only where a wave doubles the cell.", "The dispersion's lines are in the reciprocal axes of the conventional cell, and run from Γ up to the wave that doubles the primitive cell. A point with * is interpolated, which is least sure for the lowest branches, and can make a real mode imaginary. At ζ = 0 the longitudinal modes have their shift for that direction.", "A negative frequency is an imaginary one.", "Wavevectors q are in the reciprocal axes of the conventional cell.", "The remaining notes are on the crystal's structure and ground state.", "The gap in r²SCAN is typically 20 to 30% too narrow, by our tests."], "caution": "Some of these results are doubtful; see the notes after them.", "structure": {"cell": {"a": 5.518, "c": 7.827}, "sites": [["Sr", "4b", 0, 0.5, 0.25], ["Ti", "4c", 0, 0, 0], ["O", "4a", 0, 0, 0.25], ["O", "8h", 0.2333, 0.7333, 0]], "relaxed_in": "r²SCAN", "starting_structure": "a calculated one from the Open Quantum Materials Database"}, "values": {"has_imaginary_modes": true, "most_imaginary_frequency_cm-1": -87, "most_imaginary_at": "Γ", "highest_frequency_cm-1": 835, "optical_frequencies_at_gamma_cm-1": [-87, -87, -86, 26, 26, 88, 139, 139, 142, 163, 163, 167, 256, 256, 261, 432, 433, 433, 444, 445, 445, 470, 474, 531, 531, 533, 835], "frequencies_at_zone_boundary_cm-1": {"q = (1/2, 1/2, 0)": [66, 76, 84, 94, 108, 112, 117, 118, 124, 170, 177, 183, 267, 274, 283, 299, 328, 331, 333, 335, 447, 474, 480, 482, 498, 498, 500, 548, 750, 800], "q = (0, 0, 1)": [79, 79, 90, 90, 109, 110, 110, 114, 114, 179, 180, 180, 270, 270, 281, 296, 323, 323, 340, 340, 448, 473, 478, 478, 500, 501, 501, 548, 750, 800], "q = (1/2, 0, 1/2)": [104, 104, 111, 111, 113, 113, 173, 173, 180, 180, 199, 199, 300, 300, 305, 305, 309, 309, 377, 377, 378, 378, 490, 490, 510, 510, 513, 513, 806, 806]}, "dispersion_cm-1": {"(ζ, 0, 0)": {"ζ = 0": [-87, -86, 0, 0, 0, 26, 26, 88, 139, 139, 142, 163, 163, 167, 256, 256, 261, 431, 432, 433, 444, 445, 445, 468, 470, 474, 531, 533, 767, 835], "ζ = 1/2*": [85, 90, 108, 117, 124, 127, 150, 170, 184, 185, 187, 225, 243, 243, 302, 310, 316, 322, 349, 388, 402, 415, 492, 498, 499, 515, 515, 524, 790, 817], "ζ = 1": [79, 79, 90, 90, 109, 110, 110, 114, 114, 179, 180, 180, 270, 270, 281, 296, 323, 323, 340, 340, 448, 473, 478, 478, 500, 501, 501, 548, 750, 800]}, "(ζ, ζ, 0)": {"ζ = 0": [-87, -86, 0, 0, 0, 26, 26, 88, 139, 139, 142, 163, 163, 167, 256, 256, 261, 431, 432, 433, 444, 445, 445, 468, 470, 474, 531, 533, 767, 835], "ζ = 1/4*": [-36, 65, 95, 114, 121, 127, 128, 131, 135, 165, 167, 170, 180, 224, 277, 285, 290, 314, 389, 389, 460, 469, 476, 476, 493, 496, 524, 524, 776, 827], "ζ = 1/2": [66, 76, 84, 94, 108, 112, 117, 118, 124, 170, 177, 183, 267, 274, 283, 299, 328, 331, 333, 335, 447, 474, 480, 482, 498, 498, 500, 548, 750, 800]}, "(0, 0, ζ)": {"ζ = 0": [-87, -87, 0, 0, 0, 26, 26, 88, 139, 139, 142, 163, 163, 167, 256, 256, 261, 432, 433, 433, 444, 445, 445, 469, 470, 474, 531, 531, 767, 835], "ζ = 1/2*": [-12, -12, 81, 107, 107, 127, 132, 132, 141, 157, 157, 167, 167, 219, 279, 285, 285, 302, 388, 388, 459, 465, 472, 472, 487, 494, 518, 518, 770, 819], "ζ = 1": [79, 79, 90, 90, 109, 110, 110, 114, 114, 179, 180, 180, 270, 270, 281, 296, 323, 323, 340, 340, 448, 473, 478, 478, 500, 501, 501, 548, 750, 800]}}, "density_of_states": {"bin_width_cm-1": 50, "percent_of_modes": [1, 5, 19, 11, 9, 8, 8, 7, 5, 9, 12, 0, 0, 0, 0, 4, 2], "percent_imaginary": 0.3}, "mean_frequency_cm-1": null, "zero_point_energy_meV_per_atom": null, "vibrational_entropy_J_per_K_mol_atoms": null, "isochoric_heat_capacity_J_per_K_mol_atoms": null}, "measured": ["The measured standard entropy is 21.83 J/(K·mol of atoms), from galvanic measurements, for the crystal whose published structure has space group Pm-3m (quoted by Guguschev et al., arXiv:1310.2117, 2013).", "The measured highest infrared-active phonon that isn't an LO mode is 546 cm⁻¹, at room temperature, by infrared reflectivity, on a bulk crystal, for the crystal whose published structure has space group Pm-3m (Xu et al., Nature Communications, 2024).", "A measured entropy includes any share of the spins and of the conduction electrons, and what expansion adds, which a value at a fixed volume leaves out.", "A measured frequency includes anharmonicity, which a harmonic one leaves out, and a mode that the measurement doesn't see can lie higher.", "Measured on SrTiO3 (cubic perovskite, Pm-3m): highest zone-centre phonon 544 cm⁻¹ (single crystal, 300 K, infrared ellipsometry).", "Measured on SrTiO3 (cubic perovskite, Pm-3m): highest zone-centre phonon 546 cm⁻¹ (earlier experimental reports).", "Measured on SrTiO3 (cubic perovskite, Pm-3m): highest zone-centre phonon 546.1 cm⁻¹ (single crystal, 300 K, FTIR reflectivity)."], "ground_state": {"method": "r²SCAN", "program": "our DFT code", "energy_above_hull_meV_per_atom": 0, "magnetic_order": "none"}, "notes_on_the_results": {"notes": ["There are imaginary modes at 1 of the 4 wavevectors that were calculated. The lowest calculated mode is 87i cm⁻¹ at Γ. It has 65% of its kinetic energy on O and 31% on Ti, and moves the atoms mostly perpendicular to c. O moves furthest. So the crystal would distort at 0 K, unless zero-point motion prevents it. Heat can make such a structure stable, which harmonic phonons can't show.", "The optical frequencies at Γ are without the shift of the longitudinal modes, which takes none above the highest.", "The sums over the modes don't count as values, since they need every mode to be real. With every imaginary mode, which is 0.3% of all, taken as a real one of the same size, the sums over the zone give a mean frequency of 318 cm⁻¹, a zero-point energy of 59.1 meV per atom, and at 298 K an entropy of 22.2 and a heat capacity of 20.0 J/(K·mol of atoms). The lowest gap in the spectrum runs from 548 to 750 cm⁻¹.", "The remaining notes are on the crystal's structure and ground state.", "The crystal's relaxation began in space group Cmcm with 20 atoms in the primitive cell, and ended within 0.03 Å of the higher symmetry of space group I4/mcm."]}, "run_times": {"this_property": ["Our DFT code, r²SCAN single point, 9 runs (10 atoms, 6×6×6 k-mesh): 9 to 28 s each on 4 vCPUs (AMD EPYC), summing to 3.6 min.", "Our DFT code, r²SCAN single point, 18 runs (20 atoms, 108 k-points): 11 to 20 s each on 16 vCPUs (AMD EPYC), summing to 4.5 min.", "Our DFT code, r²SCAN DFPT permittivity and Born charges with their ground state (10 atoms, 5×5×5 k-mesh, further k-points of its own for the field's response): 11 s on 16 vCPUs (AMD EPYC).", "phonopy, phonon spectrum and thermal properties from given force constants (10 atoms): 4 s on 4 vCPUs (AMD EPYC).", "phonopy, phonon density of states from given force constants (10 atoms): 3 s on 4 vCPUs (AMD EPYC).", "phonopy, phonon dispersion from given force constants (10 atoms): 2 s on 4 vCPUs (AMD EPYC).", "Together these used 91 vCPU-minutes."]}}